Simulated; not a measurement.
{"formula": "ZnPdF5", "space_group": "C2/c", "property": "surface energy and band edges", "of": {"face": "(1 1 -1)", "termination": "Zn, with 2 F at 0.10 Å beneath it as cut"}, "method": {"name": "r²SCAN on a slab, with HSE06 for the band edges that are marked so", "program": "dft", "known_error": "Magnets with a gap are untested, and on ten faces of other crystals ionisation energies were on average 0.8 eV too low in r²SCAN and 0.4 eV off in HSE06, and up to 1.7 and 1.1 too low."}, "notes": ["The slab was started in the crystal's magnetic order, and no other was tried at the face.", "The band edges are the crystal's own, and leave out the face's states in the gap.", "The moments are sizes, for each element's outermost atoms, however deep those lie. Each is within a sphere whose radius is about 0.4 of its atom's shortest bond, so a change in that bond at the face changes the value by that alone.", "The cut breaks 4.9 Zn–F (1.94 Å) bonds per nm², for the two new faces together.", "The slab's atoms weren't shaken in DFT, so any distortion that orders the orbitals at the face may have been missed. In our tests with a U on six faces whose ions have a choice of orbitals, shaking lowered two surface energies, by 12 and 23%.", "The slab is bare and stoichiometric. A learned potential (PET-OMat) chose its cut and starting positions, from which r²SCAN relaxed it, with its middle held. A reconstruction may have been missed.", "The remaining notes are on the crystal's structure and ground state.", "r²SCAN can choose the wrong magnetic order, or give one to a crystal that really has none."], "caution": "The crystal's structure or ground state is in some doubt; see the notes after the results.", "values": {"surface_energy_J_per_m2": 0.38, "ionisation_energy_eV": 8.1, "electron_affinity_eV": 6.86, "ionisation_energy_hse06_eV": 9.41, "electron_affinity_hse06_eV": 6.49, "gap_at_face_eV": 0.61, "filled_surface_states_above_valence_top_eV": 0.63, "tensile_surface_stress_averaged_over_directions_N_per_m": -0.8, "outer_atoms_move_out_from_slab_middle_A": {"Zn": -0.8}, "moment_within_spheres_of_topmost_atoms_μB": {"Pd": 0.0}, "their_moment_within_spheres_in_the_crystal_μB": {"Pd": 0.49}}, "structure": {"cell": {"a": 8.076, "b": 6.498, "c": 8.083, "beta": 115.07}, "sites": [["Zn", "4e", 0, 0.1062, 0.25], ["Pd", "4c", 0.25, 0.25, 0], ["F", "4e", 0, 0.7865, 0.25], ["F", "8f", 0.1148, 0.2985, 0.1477], ["F", "8f", 0.1994, 0.0442, 0.4941]], "relaxed_in": "r²SCAN", "starting_structure": "a calculated one from the Alexandria database", "slab": {"atoms": 70, "thickness_A": 23.5, "surface_cell": {"a": 5.18, "b": 8.03, "gamma": 78.8}}}, "ground_state": {"method": "r²SCAN", "program": "dft", "energy_above_hull_meV_per_atom": 70, "magnetic_order": "antiferromagnetic"}, "notes_on_the_results": {"notes": ["The remaining notes are on the crystal's structure and ground state.", "Another structure of this formula, one built by analogy with a form of ZnNiF₅, in space group P-1, lies 10 meV per atom below the crystal.", "Without a U, the gap in r²SCAN of a compound with moments on an open d shell can be several times too narrow."]}, "run_times": {"this_property": ["The learned potential PET-OMat, first guess at the structure, which DFT may not use (14 atoms): 10 s on 4 vCPUs (Intel Xeon).", "The learned potential PET-OMat, screening and relaxations of candidate slabs, 4 runs: from 93 s (at most 96 atoms, 1 face) to 8.2 min (at most 96 atoms, 13 faces) on 16 vCPUs, summing to 15 min.", "r²SCAN relaxation in a fixed cell, 6 runs (spin-polarised, cell with vacuum): from 68 s (42 atoms, 8 k-points, 7 steps) to 2.5 min (70 atoms, 6 k-points, 12 steps) on 16 vCPUs (AMD EPYC), summing to 11 min.", "r²SCAN single point, 10 runs (spin-polarised): from 11 s (14 atoms, 192 k-points) to 2.1 min (70 atoms, 24 k-points, cell with vacuum) on 16 vCPUs (AMD EPYC), summing to 9.1 min.", "r²SCAN single point with band energies, 2 runs (70 atoms, spin-polarised, cell with vacuum): 1.8 min (18 k-points, bands at 22 k-points) and 2.4 min (24 k-points, bands at 29 k-points) on 16 vCPUs (AMD EPYC).", "r²SCAN single point with band energies (14 atoms, 45 k-points, bands at 1 k-point, spin-polarised): 15 s on 4 vCPUs (AMD EPYC).", "HSE06 single point with band energies (14 atoms, 45 k-points, bands at 7 k-points, spin-polarised): 36 s on 16 vCPUs (AMD EPYC).", "HSE06 single point, 2 runs (42 atoms, 8 k-points, spin-polarised, cell with vacuum): 2.2 to 6.8 min each on 16 vCPUs (AMD EPYC).", "Together these used 13 vCPU-hours.", "These runs were for 3 cuts of its faces together."]}}